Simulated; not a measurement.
{"formula": "CaVSi2O7", "space_group": "C2", "property": "band gap", "method": {"name": "HSE06, without phonons or spin–orbit coupling", "program": "dft", "known_error": "In our tests on seven magnetic oxides of Ti or V, HSE06's gap was 0.9 to 2.2 eV wider than the measured one."}, "notes": ["The least direct gap is taken within one spin.", "HSE06's band edges were sought on its k-mesh, at points where the ground state's bands lie at or near their edges, and where its own levels pointed to a narrower gap. So a place that symmetry doesn't fix is usually taken from those bands, and is only rough.", "Excitations within a partly filled d shell can absorb light far below this gap.", "Coordinates of k are in the reciprocal axes of the conventional cell.", "The remaining notes are on the crystal's structure and ground state.", "r²SCAN+U can choose the wrong magnetic order, or give one to a crystal that really has none.", "A U can give moments to a compound with one d electron that really has none, as it does the metal SrVO₃, and VO₂, whose ions really pair."], "structure": {"cell": {"a": 6.645, "b": 8.261, "c": 4.558, "beta": 99.53}, "sites": [["Ca", "2a", 0, 0, 0], ["V", "2a", 0, 0.6038, 0], ["Si", "4c", 0.2161, 0.2763, 0.4245], ["O", "2b", 0, 0.1993, 0.5], ["O", "4c", 0.1256, 0.7858, 0.27], ["O", "4c", 0.1749, 0.4428, 0.2384], ["O", "4c", 0.2124, 0.6341, 0.7904]], "relaxed_in": "r²SCAN+U (U = 1 eV on V)", "starting_structure": "a calculated one from the Alexandria database"}, "values": {"band_gap_eV": 3.06, "gap_type": "indirect", "valence_top_at": "zone-boundary point k = (0, 1, 0.5)", "conduction_bottom_at": "zone-boundary point k = (0, 1, 0)", "least_direct_gap_eV": 3.3, "least_direct_gap_at": "near k = (0, 0.61, 0)", "sizes_of_the_largest_moments_within_atomic_spheres_μB": {"V": 0.8}}, "ground_state": {"method": "r²SCAN+U", "program": "dft", "energy_above_hull_meV_per_atom": 56, "band_gap_eV": 1.42, "magnetic_order": "ferromagnetic"}, "notes_on_the_results": {"notes": ["Both edges belong to the majority spin."]}, "run_times": {"this_property": ["HSE06 single point with band energies (11 atoms, 75 k-points, bands at 7 k-points, spin-polarised): 39 s on 16 vCPUs (AMD EPYC)."]}}